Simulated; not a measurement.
{"series": "Permittivity and gap: Ruddlesden–Popper Ca₂MO₄, as a (001) film at 0% biaxial strain", "what_changes": "M", "about": "These values are gathered from the members' own records, and the series may have further members that aren't given here. A pair of members is compared in the methods that have both. The methods disagree on it if two put it in opposite orders, each by more than any stated margin, and it's otherwise too close to tell if one is within that margin. Signs are counted likewise. A percentage is null where the mean size is within the margin. Agreement between methods doesn't show that they're right.", "quantities": [{"quantity": "1000 over the static permittivity normal to the film", "methods_and_checks": [{"for": ["Hf", "Zr"], "about": "DFT in VASP at 0 K, in small ordered cells, from structures that the learned potential PET-MAD proposed. Each functional has its own relaxations. A ferroelectric cell's permittivity is that of one frozen domain. So a dopant or strain that makes it more polar can lower it here, and yet raise it at room temperature, by bringing the Curie point nearer. No such permittivity has a check against measurements. Of the checks against measurements that bear on such cells, r²SCAN+rVV10 passed 2 and missed 1, as the members' records say."}, {"for": ["Ti"], "about": "DFT in VASP at 0 K, in small ordered cells, from structures that the learned potential PET-MAD proposed. Each functional has its own relaxations. A ferroelectric cell's permittivity is that of one frozen domain. So a dopant or strain that makes it more polar can lower it here, and yet raise it at room temperature, by bringing the Curie point nearer. No such permittivity has a check against measurements. Of the checks against measurements that bear on such cells, r²SCAN+rVV10 passed 2 and missed 3, as the members' records say."}], "members": [{"member": "Hf", "r²SCAN+rVV10": 73.9, "PBEsol": 69.5, "LDA": 70.9}, {"member": "Ti", "r²SCAN+rVV10": 55.4, "PBEsol": 53.7, "LDA": 57.1}, {"member": "Zr", "r²SCAN+rVV10": 68.2, "PBEsol": 65.0, "LDA": 66.7}], "agreement": {"margin": 0.6, "all methods": {"on_each_member's_sign": {"agree": 3, "disagree": 0}, "on_each_pair's_order": {"agree": 3, "disagree": 0}}, "PBEsol against r²SCAN+rVV10": {"on_each_member's_sign": {"agree": 3, "disagree": 0}, "on_each_pair's_order": {"agree": 3, "disagree": 0}, "mean_difference": -3.1, "mean_absolute_difference_as_percent_of_the_mean_size": 4.7, "mean_absolute_difference_in_changes_between_members_as_percent_of_their_mean_size": 14.6}, "LDA against r²SCAN+rVV10": {"on_each_member's_sign": {"agree": 3, "disagree": 0}, "on_each_pair's_order": {"agree": 3, "disagree": 0}, "mean_difference": -0.933, "mean_absolute_difference_as_percent_of_the_mean_size": 3.1, "mean_absolute_difference_in_changes_between_members_as_percent_of_their_mean_size": 25.4}}}, {"quantity": "1000 over the mean static permittivity", "methods_and_checks": [{"for": ["Hf", "Zr"], "about": "DFT in VASP at 0 K, in small ordered cells, from structures that the learned potential PET-MAD proposed. Each functional has its own relaxations. A ferroelectric cell's permittivity is that of one frozen domain. So a dopant or strain that makes it more polar can lower it here, and yet raise it at room temperature, by bringing the Curie point nearer. No such permittivity has a check against measurements. Of the checks against measurements that bear on such cells, r²SCAN+rVV10 passed 2 and missed 1, as the members' records say."}, {"for": ["Ti"], "about": "DFT in VASP at 0 K, in small ordered cells, from structures that the learned potential PET-MAD proposed. Each functional has its own relaxations. A ferroelectric cell's permittivity is that of one frozen domain. So a dopant or strain that makes it more polar can lower it here, and yet raise it at room temperature, by bringing the Curie point nearer. No such permittivity has a check against measurements. Of the checks against measurements that bear on such cells, r²SCAN+rVV10 passed 2 and missed 3, as the members' records say."}], "members": [{"member": "Hf", "r²SCAN+rVV10": 56.4, "PBEsol": 52.2, "LDA": 54.6}, {"member": "Ti", "r²SCAN+rVV10": 18.5, "PBEsol": 15.8, "LDA": 20.8}, {"member": "Zr", "r²SCAN+rVV10": 48.4, "PBEsol": 45.2, "LDA": 48.2}], "agreement": {"margin": 0.6, "all methods": {"on_each_member's_sign": {"agree": 3, "disagree": 0}, "on_each_pair's_order": {"agree": 3, "disagree": 0}}, "PBEsol against r²SCAN+rVV10": {"on_each_member's_sign": {"agree": 3, "disagree": 0}, "on_each_pair's_order": {"agree": 3, "disagree": 0}, "mean_difference": -3.37, "mean_absolute_difference_as_percent_of_the_mean_size": 8.2, "mean_absolute_difference_in_changes_between_members_as_percent_of_their_mean_size": 4.0}, "LDA against r²SCAN+rVV10": {"on_each_member's_sign": {"agree": 3, "disagree": 0}, "on_each_pair's_order": {"agree": 3, "disagree": 0}, "mean_difference": 0.1, "mean_absolute_difference_as_percent_of_the_mean_size": 3.5, "mean_absolute_difference_in_changes_between_members_as_percent_of_their_mean_size": 10.8}}}, {"quantity": "the permittivity between fields of ±1 MV/cm normal to the film", "methods_and_checks": [{"for": ["Hf", "Zr"], "about": "DFT in VASP at 0 K, in small ordered cells, from structures that the learned potential PET-MAD proposed. Each functional has its own relaxations. For such cells it has no check against measurements."}, {"for": ["Ti"], "about": "DFT in VASP at 0 K, in small ordered cells, from structures that the learned potential PET-MAD proposed. Each functional has its own relaxations. Of the checks against measurements that bear on such cells, r²SCAN+rVV10 passed none and missed 1, as the members' records say."}], "members": [{"member": "Hf", "r²SCAN+rVV10": 13.5, "PBEsol": 14.4, "LDA": 14.1}, {"member": "Ti", "r²SCAN+rVV10": 18.1, "PBEsol": 18.6, "LDA": 17.5}, {"member": "Zr", "r²SCAN+rVV10": 14.7, "PBEsol": 15.4, "LDA": 15.0}], "agreement": {"margin": 0.5, "all methods": {"on_each_member's_sign": {"agree": 3, "disagree": 0}, "on_each_pair's_order": {"agree": 3, "disagree": 0}}, "PBEsol against r²SCAN+rVV10": {"on_each_member's_sign": {"agree": 3, "disagree": 0}, "on_each_pair's_order": {"agree": 3, "disagree": 0}, "mean_difference": 0.7, "mean_absolute_difference_as_percent_of_the_mean_size": 4.5, "mean_absolute_difference_in_changes_between_members_as_percent_of_their_mean_size": 8.7}, "LDA against r²SCAN+rVV10": {"on_each_member's_sign": {"agree": 3, "disagree": 0}, "on_each_pair's_order": {"agree": 3, "disagree": 0}, "mean_difference": 0.1, "mean_absolute_difference_as_percent_of_the_mean_size": 3.2, "mean_absolute_difference_in_changes_between_members_as_percent_of_their_mean_size": 26.1}}}, {"quantity": "the gap, in eV", "methods_and_checks": ["DFT in VASP at 0 K, in small ordered cells, from structures that the learned potential PET-MAD proposed. Each functional has its own relaxations, but for the hybrids and any G₀W₀, which are on the r²SCAN+rVV10 structures. Of the checks against measurements that bear on such cells, HSE06 passed 1 and missed none, as the members' records say."], "members": [{"member": "Hf", "r²SCAN+rVV10": 4.93, "PBEsol": 4.35, "LDA": 4.31, "HSE06": 6.09, "dielectric-dependent hybrid": 6.83}, {"member": "Ti", "r²SCAN+rVV10": 2.85, "PBEsol": 2.4, "LDA": 2.4, "HSE06": 4.02, "dielectric-dependent hybrid": 4.27}, {"member": "Zr", "r²SCAN+rVV10": 4.47, "PBEsol": 3.93, "LDA": 3.94, "HSE06": 5.6, "dielectric-dependent hybrid": 6.26}], "agreement": {"margin": 0.02, "all methods": {"on_each_member's_sign": {"agree": 3, "disagree": 0}, "on_each_pair's_order": {"agree": 3, "disagree": 0}}, "PBEsol against r²SCAN+rVV10": {"on_each_member's_sign": {"agree": 3, "disagree": 0}, "on_each_pair's_order": {"agree": 3, "disagree": 0}, "mean_difference": -0.523, "mean_absolute_difference_as_percent_of_the_mean_size": 12.8, "mean_absolute_difference_in_changes_between_members_as_percent_of_their_mean_size": 6.2}, "LDA against r²SCAN+rVV10": {"on_each_member's_sign": {"agree": 3, "disagree": 0}, "on_each_pair's_order": {"agree": 3, "disagree": 0}, "mean_difference": -0.533, "mean_absolute_difference_as_percent_of_the_mean_size": 13.1, "mean_absolute_difference_in_changes_between_members_as_percent_of_their_mean_size": 8.2}, "HSE06 against r²SCAN+rVV10": {"on_each_member's_sign": {"agree": 3, "disagree": 0}, "on_each_pair's_order": {"agree": 3, "disagree": 0}, "mean_difference": 1.15, "mean_absolute_difference_as_percent_of_the_mean_size": 28.2, "mean_absolute_difference_in_changes_between_members_as_percent_of_their_mean_size": 1.9}, "dielectric-dependent hybrid against r²SCAN+rVV10": {"on_each_member's_sign": {"agree": 3, "disagree": 0}, "on_each_pair's_order": {"agree": 3, "disagree": 0}, "mean_difference": 1.7, "mean_absolute_difference_as_percent_of_the_mean_size": 41.7, "mean_absolute_difference_in_changes_between_members_as_percent_of_their_mean_size": 23.1}}}]}